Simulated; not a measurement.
{"formula": "KHF2", "space_group": "I4/mcm", "property": "point defect", "of": {"defect": "H vacancy"}, "method": {"name": "HSE06 supercell at one k-point, with the atoms held where r²SCAN left them after a search in PBEsol, and corrected for its size", "program": "VASP 6.6.1, with our DFT code for the band gap and the permittivities, and pydefect 0.10.1 for the correction"}, "notes": ["Charges from +1 to −1 were calculated, in a supercell of 64 atoms whose images lie 10.4 Å apart. There, at one mean-value k-point, away from Γ, VASP relaxed seven defect structures with PBEsol, and then, with r²SCAN, the best at each charge that the defect held. A relaxation stops, often at its first step in the second functional, once it is predicted to gain under 4 meV more in the first or 8 meV in the second, and that gain is counted. One that runs out of steps may have up to 50 meV left. The size correction (after Kumagai and Oba) uses a static permittivity of 4.5 to 6.9 by axis.", "The remaining notes are on the crystal's structure and ground state.", "The gap of a halide in r²SCAN is typically 25 to 35% too narrow, by our tests."], "caution": "Some of these results are doubtful; see the notes after them.", "values": {"host_band_gap_eV": 9.4, "stable_charges": [1, 0, -1], "transition_levels": [{"charges": "+1/0", "above_valence_band_eV": 1.38, "below_conduction_band_eV": 8.02}, {"charges": "0/-1", "above_valence_band_eV": 3.62, "below_conduction_band_eV": 5.78}]}, "structure": {"cell": {"a": 5.615, "c": 6.731}, "sites": [["K", "4a", 0, 0, 0.25], ["H", "4d", 0, 0.5, 0], ["F", "8h", 0.1434, 0.6434, 0]], "relaxed_in": "r²SCAN", "starting_structure": "a measured one from the Crystallography Open Database"}, "ground_state": {"method": "r²SCAN", "program": "our DFT code", "energy_above_hull_meV_per_atom": 0, "magnetic_order": "none"}, "notes_on_the_results": {"notes": ["VASP then ran HSE06 on three of the defect's structures and on the perfect cell, with the atoms held. Those are the states that were stable in r²SCAN or might become so, and the hybrid hasn't tested any other charge. The valence-band top is the perfect cell's highest level, moved by r²SCAN's step from its k-point to the true top, and the gap of 9.4 eV is HSE06's by our DFT code.", "As the Fermi level rises through the gap, the defect's charge goes from +1 to 0, then −1. (+1/0) lies 1.38 eV above the valence-band top and 8.02 eV below the conduction-band bottom. (0/−1) lies 3.62 eV above the valence-band top and 5.78 eV below the conduction-band bottom.", "Counting from the valence-band top, the study from r²SCAN's energies, in the same gap, has (+1/0) at 1.09 eV; (0/−1) at 3.68 eV.", "At a charge of −1, its 2 nearest F (at first 1.14 Å away) move about 0.4 Å outwards. At a charge of 0, with one unpaired electron and 98% of the atoms' spin on two F, its 2 nearest F (at first 1.14 Å away) move about 0.15 Å inwards. At a charge of +1, its 2 nearest F (at first 1.14 Å away) move about 0.45 Å inwards, and two F have formed a bond of 1.42 Å.", "At a charge of +1, HSE06 leaves a force of 1.0 eV/Å, net of any in the perfect cell, on an atom, so that state might gain up to some tenths of an eV by relaxing.", "In the study in r²SCAN, the last hole at a charge of +1 is bound hardly more deeply, if at all, than one that traps itself in the perfect crystal, which gains 2.24 eV with its self-interaction avoided. So it may belong or pass to the host, and that charge may not be stable. HSE06 often makes so wide a gap too narrow, by a few tenths of an eV or, in the widest, by over 2 eV, so levels may lie further from one edge or both than is given, and one just inside the true gap may be missed."], "on_the_method": {"known_error": "This sort of defect wasn't checked systematically, but donors' levels deeper than 0.1 eV were 0.3 eV from measured ones on average, and anion vacancies' 0.5 eV."}}, "run_times": {"this_property": ["Our DFT code, r²SCAN single point (8 atoms, 5×5×5 k-mesh): 5 s on 4 vCPUs (AMD EPYC).", "Our DFT code, HSE06 single point with band energies, 2 runs (8 atoms, 75 k-points): 11 s (bands at 1 k-point) and 13 s (bands at 2 k-points) on 16 vCPUs (AMD EPYC).", "Our DFT code, r²SCAN single point with band energies (8 atoms, 6×6×6 k-mesh, bands at 4 k-points): 6 s on 4 vCPUs (AMD EPYC).", "Our DFT code, r²SCAN DFPT Γ-point phonons, permittivity and Born charges with their ground state (8 atoms, 5×5×5 k-mesh, further k-points of its own for the field's response): 14 s on 16 vCPUs (AMD EPYC).", "pydefect, finite-size charge corrections, 8 runs: 2 to 3 s each on 4 vCPUs (AMD EPYC), summing to 23 s.", "Its runs, timed or not, include those on the perfect crystal, and the semilocal search for the defect's structures."]}}